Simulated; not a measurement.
{"conductor": "Ir (fcc)", "grain_boundary": "asymmetric 52.2° boundary (3 -4 0)/(2 -11 10) (Σ75)", "guest": "C", "series": ["One C atom in each repeat of the asymmetric 52.2° boundary (3 -4 0)/(2 -11 10) (Σ75) of Ir (fcc)"], "method_of_the_energies": "Plane-wave PAW DFT in our DFT code, at 0 K, without vibrations or spin–orbit coupling. The periodic cell has 241 atoms, and two boundaries about 16 Å apart, which an inversion makes alike. r²SCAN relaxed its atoms (to 0.015 eV/Å, on a coarser mesh, and without the program's test for saddles) and its third vector. The energies are single points on a mesh of 18 k-points in the whole zone, in a single layer along the normal, with a Gaussian smearing of 0.15 eV extrapolated to none, and with the search for lower electronic states on. Those in PBEsol and RPBE are on r²SCAN's structures, scaled evenly to each method's own bulk volume. The plane waves fade out smoothly around 570 eV in r²SCAN, 510 eV in PBEsol and 510 eV in RPBE. The segregation energy is the cost of moving the guest to the boundary from the perfect crystal, so a negative one favours the boundary. In the perfect crystal the guest has the lowest of 3 forms that r²SCAN relaxed, in holes that a learned potential proposed or in an atom's place. That cell is fixed, and has 144 sites and 70 k-points. Any of the host's atoms that are gained or lost count at the bulk's energy. The clean boundary has the same cutoffs and k-points.", "method_of_the_resistance": "Landauer transmission at zero bias between two semi-infinite perfect crystals, from plane-wave PAW DFT in our DFT code, in r²SCAN, PBEsol, LAK (the meta-GGA of Lebeda, Aschebrock and Kümmel) and PBEsol+SOC (with spin–orbit coupling), all on one structure. The junction's potential comes from a slab of 355 atoms, with about 15 Å or more of each crystal, k-points that span 38 Å or more, a Gaussian smearing of 0.1 eV and no search for lower electronic states. Each crystal's potential comes from a bulk run of its own. The plane waves fade out smoothly around 570 eV in r²SCAN, 510 eV in PBEsol, 570 eV in LAK and 510 eV in PBEsol+SOC. The conductance per area, G, is averaged over the electrons' energies at 300 K, with the atoms at rest, and is summed over 42 inequivalent k-points in r²SCAN, on a fixed mesh of 10×8. With G₁ and G₂ the perfect crystals' ballistic conductances, the specific resistance is 1/G − (1/G₁ + 1/G₂)/2, a formula that takes the arriving electrons' directions to be randomised. 1 fΩ m² is 10⁻¹⁵ Ω m². The junction is one boundary of the periodic cell, cut midway to the next on each side, and not relaxed again. The program's second, refined self-consistent run was left out.", "structure_found_by": "The clean boundary is the lowest that r²SCAN relaxed after a search on learned potentials. The learned potential PET-MAD relaxed one C atom in each of 183 of the boundary's holes, which gave 160 unlike sites that lie within 4 Å of its plane and beside a disturbed atom. This series takes that potential's three lowest, and others spread evenly over its ranks. This one was number 82 from the lowest, and r²SCAN relaxed it, with no annealing. The guests repeat with the cell.", "tests": "For three lone O and C atoms at such boundaries in Ru and Cu, finer meshes at the boundary changed the segregation energy by at most 0.025 eV (2.5%). A finer sum over k-points, with 15 Å of each crystal in place of 11, changed the added resistance by at most 3% of itself. Thicker grains weren't tested with a guest. Without one, grains about 1.7 times as thick changed the resistance by 7% in MoSi2, by 4% in Cu and by under 2% in seven other conductors. On 15 ordered grain boundaries in 11 conductors, 25 Å of each crystal in the slab changed the resistance by at most 0.5%. As a second code, SIESTA with TBtrans repeated 21 of our smaller general boundaries and faults in PBEsol, on the same structures and by the same formula. Of those, 9 had guests, and all were drawn at random. Our DFT code's whole resistance differed from SIESTA's by a median 0.9%, and by at most 19%.", "lab_check": "We found no usable measurement of what a known amount of an impurity adds to a boundary's resistance. On elemental metals' clean boundaries this method missed its lab check, as in earlier studies, since real polycrystals resisted up to several times as much. These energies haven't been compared with measurements.", "geometry": {"chosen": "At random, from the boundaries with unlike planes on the two sides that fit a small periodic cell, are turned by over 15° and lie over 10° from a symmetric one, leaving out those near Σ3 to Σ11. It stands for a general boundary, but isn't a draw from a real film's.", "lower grain": {"plane": "(3 -4 0)", "along_x": "[4 3 1]"}, "upper grain": {"plane": "(2 -11 10)", "along_x": "[5 0 -1]"}, "disorientation_deg": 52.2, "that_smallest_equivalent_rotation's_axis_from_the_boundary's_normal_deg": 90, "sigma": 75, "largest_strain_of_either_grain_in_the_plane_percent": 0.0, "r²SCAN_lattice_constants_A": [3.845, 3.845, 3.845]}, "guests_per_nm2": 0.9, "segregation_energy_eV": {"r²SCAN": -0.91, "PBEsol": -0.66, "RPBE": -0.72}, "resistance": {"r²SCAN": {"specific_resistance_fOhm_m2": 0.608, "conductance_per_fOhm_m2": 0.9079, "perfect_crystal's_ballistic_conductance_per_fOhm_m2": {"lower grain": 2.04, "upper grain": 2.01}, "percent_of_channels_reflected": {"lower grain": 55.5, "upper grain": 54.8}, "percent_that_must_reflect_for_want_of_a_channel_at_the_same_wavevector_of_this_cell": {"lower grain": 4.0, "upper grain": 3.0}, "change_in_the_resistance_on_every_other_k_point_percent": -0.1}, "PBEsol": {"specific_resistance_fOhm_m2": 0.594, "conductance_per_fOhm_m2": 0.9235, "perfect_crystal's_ballistic_conductance_per_fOhm_m2": {"lower grain": 2.06, "upper grain": 2.03}, "percent_of_channels_reflected": {"lower grain": 55.2, "upper grain": 54.5}, "percent_that_must_reflect_for_want_of_a_channel_at_the_same_wavevector_of_this_cell": {"lower grain": 4.0, "upper grain": 3.0}, "change_in_the_resistance_on_every_other_k_point_percent": -0.1}, "LAK": {"specific_resistance_fOhm_m2": 0.637, "conductance_per_fOhm_m2": 0.8776, "perfect_crystal's_ballistic_conductance_per_fOhm_m2": {"lower grain": 2.01, "upper grain": 1.97}, "percent_of_channels_reflected": {"lower grain": 56.2, "upper grain": 55.5}, "percent_that_must_reflect_for_want_of_a_channel_at_the_same_wavevector_of_this_cell": {"lower grain": 4.0, "upper grain": 3.0}, "change_in_the_resistance_on_every_other_k_point_percent": -0.1}, "PBEsol+SOC": {"specific_resistance_fOhm_m2": 0.633, "conductance_per_fOhm_m2": 0.8699, "perfect_crystal's_ballistic_conductance_per_fOhm_m2": {"lower grain": 1.95, "upper grain": 1.92}, "percent_of_channels_reflected": {"lower grain": 55.3, "upper grain": 54.8}, "percent_that_must_reflect_for_want_of_a_channel_at_the_same_wavevector_of_this_cell": {"lower grain": 4.0, "upper grain": 3.0}, "change_in_the_resistance_on_every_other_k_point_percent": 0.0}}, "its_range_across_methods_as_percent_of_their_mean": 7.0, "resistivity_that_one_such_boundary_across_a_line_every_10_nm_would_add_uOhm_cm": {"r²SCAN": 6.08, "PBEsol": 5.94, "LAK": 6.37, "PBEsol+SOC": 6.33}, "the_clean_boundary": {"r²SCAN_energy_J_m2": 1.83, "specific_resistance_fOhm_m2": {"r²SCAN": 0.587, "PBEsol": 0.573, "LAK": 0.616, "PBEsol+SOC": 0.612}}, "added_resistance": {"fOhm_m2": {"r²SCAN": 0.021, "PBEsol": 0.021, "LAK": 0.021, "PBEsol+SOC": 0.021}, "as_percent_of_the_clean": {"r²SCAN": 3.5, "PBEsol": 3.7, "LAK": 3.4, "PBEsol+SOC": 3.4}, "agreement": "Every method has the resistance rise.", "fOhm_m2_on_every_other_k_point": {"r²SCAN": 0.02, "PBEsol": 0.019, "LAK": 0.019, "PBEsol+SOC": 0.022}}, "the_boundary": {"about": "In r²SCAN, against the perfect crystal with as many atoms. An atom is disturbed if its dozen or so nearest neighbours lie, as a root mean square, over 0.27 Å from their places on either side. Those counts, the distances and the holes are of the host's atoms alone. A guest's neighbours reach to 1.25 times its shortest bond to another element, allowing for the atoms' sizes.", "guests": [{"height_over_the_boundary's_plane_A": 1.0, "neighbours_A": [["Ir", 1.91], ["Ir", 1.94], ["Ir", 1.97], ["Ir", 2.09]], "Voronoi_volume_A3": 11.7, "Bader_charge_e": -0.49}], "the_guest_in_the_bulk": {"sort": "an added atom", "neighbours_A": [["Ir", 2.03], ["Ir", 2.03], ["Ir", 2.03], ["Ir", 2.03], ["Ir", 2.03], ["Ir", 2.03]], "Voronoi_volume_A3": 8.4, "Bader_charge_e": -0.67}, "farthest_that_a_host_atom_moved_A": 0.69, "with_the_guests": {"repeat's_area_A2": 110.9, "excess_volume_A3_per_A2": 0.41, "disturbed_atoms_per_nm2": 37.9, "thickness_of_their_layer_A": 7.7, "change_in_pairs_within_3.28_A_per_nm2": {"Ir–Ir": -25.3}, "shortest_distances_A": {"Ir–Ir": {"here": 2.45, "in_the_bulk": 2.72}}, "roomiest_hole's_distance_to_its_atoms_A": {"here": 2.24, "in_the_bulk": 1.92}}, "clean": {"repeat's_area_A2": 110.9, "excess_volume_A3_per_A2": 0.33, "disturbed_atoms_per_nm2": 36.1, "thickness_of_their_layer_A": 7.7, "change_in_pairs_within_3.28_A_per_nm2": {"Ir–Ir": -25.3}, "shortest_distances_A": {"Ir–Ir": {"here": 2.49, "in_the_bulk": 2.72}}, "roomiest_hole's_distance_to_its_atoms_A": {"here": 2.28, "in_the_bulk": 1.92}}}, "structure": {"repeat_in_the_plane_A": [[9.8028, 0.0, 0.0], [2.2622, 11.3109, 0.0]], "lower_crystal": {"fills_the_heights_below_A": 0.0, "vectors_A": [[0.7541, 3.7703, 0.0], [-9.0487, 3.7703, 0.0], [-2.6392, 0.5278, 0.3845]], "atoms_A": [["Ir", 3.582, 11.047, -0.192]]}, "atoms_between_A": [["Ir", 8.482, 0.264, 0.182], ["Ir", 10.002, 7.809, 0.185], ["Ir", 9.233, 4.031, 0.188], ["Ir", 7.348, 8.322, 0.57], ["Ir", 5.843, 0.788, 0.575], ["Ir", 6.605, 4.569, 0.58], ["Ir", 3.944, 5.096, 0.944], ["Ir", 3.201, 1.325, 0.947], ["Ir", 4.712, 8.863, 0.951], ["Ir", 2.073, 9.396, 1.337], ["Ir", 1.313, 5.617, 1.338], ["Ir", 0.558, 1.847, 1.357], ["Ir", 8.499, 6.157, 1.721], ["Ir", 9.237, 9.915, 1.728], ["Ir", 7.732, 2.358, 1.747], ["Ir", 5.088, 2.915, 2.097], ["Ir", 6.59, 10.446, 2.106], ["Ir", 5.852, 6.674, 2.114], ["Ir", 3.181, 7.208, 2.5], ["Ir", 2.442, 3.429, 2.505], ["Ir", 3.951, 10.974, 2.513], ["Ir", 9.609, 3.949, 2.878], ["Ir", 10.371, 7.775, 2.882], ["Ir", 8.856, 0.179, 2.885], ["Ir", 7.007, 4.476, 3.24], ["Ir", 6.223, 0.686, 3.276], ["Ir", 7.74, 8.251, 3.28], ["Ir", 4.331, 5.021, 3.592], ["Ir", 5.055, 8.761, 3.621], ["Ir", 3.557, 1.268, 3.667], ["Ir", 1.675, 5.568, 4.028], ["Ir", 0.927, 1.738, 4.037], ["Ir", 2.459, 9.368, 4.059], ["Ir", 8.896, 6.078, 4.403], ["Ir", 9.6, 9.854, 4.452], ["Ir", 8.087, 2.219, 4.484], ["Ir", 6.267, 6.556, 4.758], ["Ir", 5.48, 2.84, 4.758], ["Ir", 6.961, 10.293, 4.774], ["Ir", 2.788, 3.421, 5.16], ["Ir", 3.571, 7.08, 5.204], ["Ir", 4.366, 10.935, 5.257], ["Ir", 10.829, 7.702, 5.536], ["Ir", 10.018, 3.859, 5.572], ["Ir", 6.347, 0.665, 5.89], ["Ir", 7.402, 4.428, 5.891], ["Ir", 8.176, 8.203, 6.109], ["Ir", 4.75, 4.92, 6.161], ["Ir", 5.483, 8.508, 6.193], ["Ir", 3.899, 1.558, 6.435], ["Ir", 9.685, 1.377, 6.466], ["Ir", 2.389, 9.907, 6.617], ["Ir", 2.146, 5.419, 6.815], ["Ir", 9.35, 5.966, 6.992], ["Ir", 6.274, 10.533, 7.318], ["Ir", 6.657, 6.419, 7.452], ["Ir", 7.484, 2.511, 7.553], ["Ir", 10.141, 11.149, 7.673], ["Ir", 10.329, 8.468, 7.893], ["Ir", 1.319, 3.132, 7.903], ["Ir", 1.764, 0.439, 8.032], ["C", 4.319, 2.459, 8.07], ["Ir", 4.2, 6.54, 8.075], ["Ir", 4.316, 9.126, 8.388], ["Ir", 5.322, 4.072, 8.447], ["Ir", 5.63, 0.926, 8.615], ["Ir", 8.15, 9.587, 8.792], ["Ir", 8.955, 4.26, 9.04], ["Ir", 8.525, 7.002, 9.142], ["Ir", 9.333, 1.566, 9.155], ["Ir", 2.106, 10.157, 9.346], ["Ir", 2.764, 4.869, 9.441], ["Ir", 2.406, 7.546, 9.529], ["Ir", 3.198, 2.141, 9.656], ["Ir", 5.913, 10.728, 9.869], ["Ir", 6.22, 8.014, 9.897], ["Ir", 7.026, 2.713, 10.152], ["Ir", 6.709, 5.423, 10.164], ["Ir", 9.673, 11.293, 10.345], ["Ir", 10.023, 8.617, 10.555], ["Ir", 10.407, 5.91, 10.627], ["Ir", 0.988, 3.244, 10.673], ["Ir", 1.365, 0.536, 10.833], ["Ir", 4.01, 9.148, 11.026], ["Ir", 4.355, 6.467, 11.042], ["Ir", 4.755, 3.806, 11.179], ["Ir", 5.123, 1.11, 11.343], ["Ir", 7.754, 9.712, 11.513], ["Ir", 8.167, 7.042, 11.711], ["Ir", 8.523, 4.334, 11.74], ["Ir", 8.895, 1.634, 11.865], ["Ir", 11.55, 10.278, 12.037], ["Ir", 2.125, 7.578, 12.174], ["Ir", 2.506, 4.883, 12.229], ["Ir", 2.861, 2.215, 12.373], ["Ir", 5.5, 10.822, 12.533], ["Ir", 5.876, 8.127, 12.654], ["Ir", 6.261, 5.448, 12.784], ["Ir", 6.628, 2.762, 12.868], ["Ir", 7.011, 0.065, 13.017], ["Ir", 9.658, 8.702, 13.208], ["Ir", 10.043, 5.996, 13.307], ["Ir", 10.411, 3.312, 13.39], ["Ir", 0.991, 0.63, 13.54], ["Ir", 3.632, 9.244, 13.7], ["Ir", 4.003, 6.542, 13.792], ["Ir", 4.385, 3.861, 13.909], ["Ir", 4.76, 1.175, 14.038], ["Ir", 7.397, 9.796, 14.194], ["Ir", 7.765, 7.111, 14.346], ["Ir", 8.152, 4.414, 14.42], ["Ir", 8.518, 1.729, 14.551], ["Ir", 11.169, 10.356, 14.711], ["Ir", 1.748, 7.661, 14.845], ["Ir", 2.117, 4.969, 14.951], ["Ir", 2.501, 2.281, 15.07], ["Ir", 5.135, 10.902, 15.219], ["Ir", 5.517, 8.211, 15.349], ["Ir", 5.888, 5.521, 15.471], ["Ir", 6.268, 2.833, 15.578], ["Ir", 6.645, 0.142, 15.723]], "upper_crystal": {"fills_the_heights_above_A": 15.787, "vectors_A": [[9.8028, 0.0, 0.0], [2.2622, 11.3109, 0.0], [0.377, -2.6895, 0.1282]], "atoms_A": [["Ir", 6.645, 0.142, 15.723]]}}, "run_times": ["relaxations of the guest in the boundary's holes, on the learned potential PET-MAD (241 atoms): 756 s on 32 vCPUs (Intel Xeon).", "r²SCAN relaxation of the boundary with its guest, in our DFT code (241 atoms): 319 s on 32 vCPUs (AMD EPYC).", "r²SCAN relaxation of the clean boundary, in our DFT code (239 atoms): 13 s on one H200.", "relaxations of the guest in the perfect crystal's holes, on the learned potential PET-MAD (145 atoms): 71 s on 32 vCPUs (AMD EPYC).", "r²SCAN relaxation of the guest in the perfect crystal, in our DFT code, 3 runs (144 to 145 atoms): 13 to 32 s each on one H200.", "r²SCAN single point of the perfect supercell, in our DFT code, 2 runs (144 atoms): 12 to 70 s each on one H200.", "r²SCAN single point of the guest in the perfect crystal, in our DFT code (145 atoms): 108 s on one H200.", "PBEsol relaxation of the bulk, in our DFT code (1 atoms): 6 s on 16 vCPUs (AMD EPYC).", "PBEsol single point of the guest in the perfect crystal, in our DFT code (145 atoms): 63 s on one H200.", "PBEsol single point of the perfect supercell, in our DFT code (144 atoms): 47 s on one H200.", "RPBE relaxation of the bulk, in our DFT code (1 atoms): 9 s on 16 vCPUs (AMD EPYC).", "RPBE single point of the guest in the perfect crystal, in our DFT code (145 atoms): 61 s on one H200.", "RPBE single point of the perfect supercell, in our DFT code (144 atoms): 40 s on one H200.", "r²SCAN single point of the bicrystal with its guests, in our DFT code (241 atoms): 107 s on one H100.", "r²SCAN single points of the grains' perfect crystals, in our DFT code (1 atoms): 13 s on one H200.", "PBEsol single point of the bicrystal with its guests, in our DFT code (241 atoms): 51 s on one H100.", "PBEsol single points of the grains' perfect crystals, in our DFT code (1 atoms): 9 s on one H200.", "RPBE single point of the bicrystal with its guests, in our DFT code (241 atoms): 51 s on one H100.", "RPBE single points of the grains' perfect crystals, in our DFT code (1 atoms): 13 s on one H200.", "r²SCAN single point of the bicrystal, in our DFT code (239 atoms): 85 s on one H200.", "PBEsol single point of the bicrystal, in our DFT code (239 atoms): 45 s on one H200.", "RPBE single point of the bicrystal, in our DFT code (239 atoms): 49 s on one H200.", "r²SCAN transmission in our DFT code (355 atoms): 399 s on one H100.", "PBEsol transmission in our DFT code (355 atoms): 327 s on one H100.", "LAK transmission in our DFT code (355 atoms): 413 s on one H100.", "transmission in our DFT code, with no result as it ran out of memory: 245 s on one H100.", "PBEsol+SOC transmission in our DFT code, in which at least one calculation stopped for want of memory, 2 runs: 6 to 1,059 s each on 32 vCPUs (Intel Xeon).", "PBEsol+SOC transmission in our DFT code, 2 runs (354 to 355 atoms): 4,427 to 4,566 s each on one H100.", "r²SCAN transmission in our DFT code (354 atoms): 348 s on one H200.", "PBEsol transmission in our DFT code (354 atoms): 281 s on one H200.", "LAK transmission in our DFT code (354 atoms): 348 s on one H200.", "transmission in our DFT code, with no result as it ran out of memory: 138 s on one H200.", "r²SCAN relaxation of the boundary with its guests taken out again, in our DFT code (239 atoms): 889 s on 32 vCPUs (Intel Xeon)."]}